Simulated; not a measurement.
{"formula": "Ba5Al", "space_group": "C2/m", "property": "magnetic moments under pressure", "method": {"name": "r²SCAN, from cells of slightly less and more volume with the shape and atoms relaxed, at 0 K", "program": "dft", "known_error": "In our tests of r²SCAN on three strongly magnetic metals, the net moment's fall with pressure was within 12% of the measured one in two of them, but three times too small in YFe₂, and in 29 crystals whose d ln m/d ln V was 1 or more, another meta-GGA found no magnetic order in half, and typically differed by a factor of two in the rest."}, "caution": "The crystal's structure or ground state is in some doubt; see the notes after the results.", "values": {"log_moment_slope_with_log_volume": 0.7, "hydrostatic_bulk_modulus_GPa": 9.9}, "structure": {"cell": {"a": 15.326, "b": 4.379, "c": 11.033, "beta": 115.11}, "sites": [["Ba", "2a", 0, 0, 0], ["Ba", "4i", 0.3395, 0, 0.234], ["Ba", "4i", 0.3751, 0, 0.6203], ["Al", "2c", 0, 0, 0.5]], "relaxed_in": "r²SCAN", "starting_structure": "a calculated one from the Alexandria database"}, "ground_state": {"method": "r²SCAN", "program": "dft", "energy_above_hull_meV_per_atom": 32, "magnetic_order": "ferromagnetic"}, "notes_on_the_results": {"notes": ["With 2% less and more volume (steps of 0.02 in ln V), and the shape and atoms relaxed, in the same magnetic order, the pressure changes by +0.20 and −0.19 GPa, which is a bulk modulus of 9.9 GPa. Each 1% of volume changes a by 0.34%, b by 0.23% and c by 0.41%, and the angles too.", "The integral of the spin density's size, which is 0.43 μB per atom, changes by −1.41% when squeezed and by +1.40% when stretched, so d ln m/d ln V is 0.70. The net moment changes by +0.015 and −0.016 μB per formula unit.", "The remaining notes are on the crystal's structure and ground state.", "DFT often gives a metal weak moments that the real one lacks, so this one's may not be real."]}, "run_times": {"this_property": ["r²SCAN relaxation in a fixed cell, 7 runs (6 atoms, 288 k-points, spin-polarised): from 18 s (1 step) to 1.8 min (3 steps) on 16 vCPUs, summing to 6.1 min."]}}